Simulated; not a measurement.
{"formula": "BaHgSe2", "space_group": "Pmc2_1", "property": "relaxed structure and ground state", "method": {"name": "r²SCAN+D3", "program": "dft", "in_general": "The crystal is relaxed with density functional theory in a plane-wave PAW code, using r²SCAN+D3, with spin. That is r²SCAN, a meta-GGA functional, with the D3(BJ) correction for dispersion forces. DFT starts from a learned potential's guess (PET-MAD or PET-OMat) where that lies near the starting structure, and from the starting structure too where the guess goes far. A few collinear magnetic orders are tried wherever a moment survives, and the relaxation keeps the starting symmetry unless such an order lowers it. All this is at 0 K, for perfectly ordered crystals, without zero-point energy, spin–orbit coupling or a Hubbard U. D3 adds an attraction between pairs of atoms, whose strength goes by their elements and their numbers of neighbours. It is used with Becke–Johnson damping and without its three-body term. D4 has one, but its pair terms differ too, since they depend on charges and have other fitted numbers. In the binding between layers, chains or molecules, that difference outweighed the triples in about half of 38 crystals that we compared. For some elements the pairs' strength can change abruptly with the number of neighbours, which put steps of up to 75 meV per atom in the energies of their measured crystals as we scaled the cells. Such steps turned up with Cr, Mn, Fe, Co, Ni, Ge, Mo, Tc, Ru, Pd, In, Sn, W, Re, Tl and Pb, though seldom with some of them."}, "values": {"volume_Å3_per_atom": 31.11, "density_g_per_cm3": 6.62, "formation_energy_eV_per_atom": -1.374, "band_gap_eV": 1.19, "least_direct_gap_eV": 1.24, "magnetic_order": "none"}, "structure": {"cell": {"a": 4.374, "b": 14.931, "c": 7.622}, "sites": [["Ba", "2a", 0, 0.1011, 0], ["Ba", "2a", 0, 0.3913, 0.3213], ["Hg", "2b", 0.5, 0.1435, 0.5063], ["Hg", "2b", 0.5, 0.3518, 0.8405], ["Se", "2a", 0, 0.226, 0.6208], ["Se", "2b", 0.5, 0.0168, 0.276], ["Se", "2b", 0.5, 0.2605, 0.1116], ["Se", "2b", 0.5, 0.4701, 0.6127]], "relaxed_in": "r²SCAN+D3", "starting_structure": "a measured one from the Crystallography Open Database", "before_relaxation": {"space_group": "Pmc2_1", "cell": {"a": 4.358, "b": 14.881, "c": 7.59}, "sites": [["Ba", "2a", 0, 0.1017, 0], ["Ba", "2a", 0, 0.3917, 0.322], ["Hg", "2b", 0.5, 0.1423, 0.5058], ["Hg", "2b", 0.5, 0.3504, 0.8371], ["Se", "2a", 0, 0.2247, 0.6183], ["Se", "2b", 0.5, 0.0166, 0.2766], ["Se", "2b", 0.5, 0.2608, 0.1106], ["Se", "2b", 0.5, 0.4703, 0.612]]}}, "measured": ["Measured at 153 K: a = 4.358 Å, b = 14.881 Å and c = 7.590 Å (Li et al., Journal of the American Chemical Society, 2016; COD 4125072). The relaxed volume is 1.1% larger. In the measured cell, the relaxed fractional coordinates put every atom within 0.03 Å of its measured place."], "notes_on_the_results": {"notes": ["Relaxed BaHgSe₂: space group Pmc2_1, 16 atoms in the primitive cell, 31.11 Å³ per atom, 6.62 g/cm³", "Neighbours: Ba1 has 7 Se (4 at 3.29, 2 at 3.34 and 1 at 3.44 Å). Ba2 has 7 Se at 3.33 to 3.41 Å. Hg1 has 4 Se (1 at 2.58, 2 at 2.66 and 1 at 3.15 Å) [HgSe₄, with angles of 84, 98, 111 and 124°; 1 more Se at 3.48 Å]. Hg2 has 5 Se (2 at 2.48, 2 at 3.33 and 1 at 3.37 Å, the nearest two 168° apart). Se1 has 4 Hg (2 at 2.66 and 2 at 3.33 Å, the nearest two 111° apart) and 2 Ba at 3.36 and 3.44 Å. Se2 and Se4 have 2 Hg (1 at 2.48 to 2.58 and 1 at 3.15 to 3.37 Å) and 4 Ba at 3.29 to 3.41 Å. Se3 has 1 Hg at 2.48 Å and 4 Ba at 3.34 Å.", "Formation energy: −1.374 eV per atom, from bcc Ba (space group Im-3m), solid Hg (space group R-3m) and trigonal Se (space group P3_121).", "Magnetism: no moments survive from a start with parallel spins.", "Band gap (r²SCAN+D3): 1.19 eV, indirect, from a point near k = (0.05, 0, 0) to the zone-boundary point k = (0, 0.5, 0). At their nearest, the two edges' k-points lie 0.22 Å⁻¹ apart. The least direct gap is 1.24 eV, at the zone-boundary point k = (0, 0.5, 0). Here k is in the reciprocal axes of the conventional cell."]}, "run_times": {"this_calculation": ["r²SCAN+D3 single point, 2 runs (16 atoms): 40 s (24 k-points, spin-polarised) and 70 s (80 k-points) on 4 vCPUs.", "r²SCAN+D3 relaxation (16 atoms, 24 k-points, 5 steps): 25 s on 16 vCPUs (Intel Xeon).", "r²SCAN+D3 single point with band energies (16 atoms, 24 k-points, bands at 44 k-points): 23 s on 16 vCPUs (Intel Xeon).", "r²SCAN+D3 single point with band energies, 2 runs (16 atoms, 24 k-points): 34 s (bands at 8 k-points) and 36 s (bands at 7 k-points) on 4 vCPUs (AMD EPYC).", "s-dftd3, D3 dispersion energies at several volumes (16 atoms): 1 s on 4 vCPUs (AMD EPYC).", "Together these used 25 vCPU-minutes."]}}